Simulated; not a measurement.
{"formula": "CuAu4", "space_group": "C2/m", "property": "Mössbauer parameters", "of": {"nucleus": "197Au"}, "method": {"name": "r²SCAN", "program": "dft", "known_error": "Those of linear gold(I) were 11 to 38% too small, and those of square-planar gold(III) up to 1.9 mm/s off, most of all where the measured one is near zero."}, "notes": ["Spin–orbit coupling is left out, which can move the gradients at and beside Au. In our tests it moved some heavy elements' by next to nothing, and Bi's in Bi₂Se₃ by over half."], "caution": "Some of these results are doubtful; see the notes after them.", "structure": {"cell": {"a": 10.105, "b": 2.875, "c": 7.253, "beta": 128.75}, "sites": [["Cu", "2a", 0, 0, 0], ["Au", "4i", 0.2182, 0, 0.8049], ["Au", "4i", 0.4121, 0, 0.6277]], "relaxed_in": "r²SCAN", "starting_structure": "a calculated one from the Alexandria database"}, "values": {"sites": {"Au1": {"isomer_shift_mm_per_s": null, "quadrupole_splitting_mm_per_s": 0.5, "Vzz_1e21_V_per_m2": 4.43, "asymmetry": 0.68, "Vzz_axis": "at 47° to its shortest bond (to Cu)"}, "Au2": {"isomer_shift_mm_per_s": null, "quadrupole_splitting_mm_per_s": -0.32, "Vzz_1e21_V_per_m2": -2.88, "asymmetry": 0.54, "Vzz_axis": "along b (towards a neighbouring Au)"}}}, "ground_state": {"method": "r²SCAN", "program": "dft", "energy_above_hull_meV_per_atom": 16, "magnetic_order": "none"}, "notes_on_the_results": {"notes": ["The parameters are for atoms at rest. Velocities are for the γ ray of 77.3 keV. The splitting has the sign of eQVzz, for the ground level's tabulated quadrupole moment Q of +547 mb (Stone, IAEA, INDC(NDS)-0833, 2021). A site's number counts its element's sites in the structure's order.", "At Au1 the isomer shift comes out as −0.04 mm/s.", "At Au2 the isomer shift comes out as −0.17 mm/s.", "At Au2, a coarser mesh of k-points changes the quadrupole splitting by 0.02 mm/s.", "By Löwdin's projections in the DFT code, Au1's d orbitals hold 9.77 electrons, and dxy + dx²−y² − (dxz + dyz)/2 − dz² is −0.01, with z along the axis of Vzz; Au2's d orbitals hold 9.78 electrons, and dxy + dx²−y² − (dxz + dyz)/2 − dz² is +0.01, with z along the axis of Vzz. These counts move charge from anions to cations, so they compare only between sites with like neighbours, and to about 0.03 electron. A positive imbalance makes Vzz more positive, but uneven p orbitals, which aren't counted, often outweigh it.", "The isomer shift is against a source in Pt, from the density at the nucleus by a straight line that is fitted to the measured shifts of 12 sites. It misses those by nearly a fifth of their range, so the shift isn't given as a value.", "The remaining notes are on the crystal's structure and ground state.", "Another structure of this formula, one from Alexandria in space group I4/mmm, lies 14 meV per atom below the crystal."]}, "run_times": {"this_property": ["r²SCAN single point with electric field gradients (5 atoms, 5,120 k-points): 34 s on 16 vCPUs (Intel Xeon).", "r²SCAN single point with electric field gradients on a coarser k-mesh as a check (5 atoms, 2,400 k-points): 37 s on 4 vCPUs (Intel Xeon).", "r²SCAN single point (5 atoms, 1,152 k-points): 83 s on 4 vCPUs (Intel Xeon).", "Together these used 17 vCPU-minutes."]}}